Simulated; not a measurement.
{"formula": "Ca3MgSi2O8", "space_group": "P2_1/c", "property": "electronic permittivity and Born charges", "method": {"name": "HSE06 perturbation theory, with the ions held, on the structure from r²SCAN", "program": "dft", "known_error": "In our tests of HSE06 on 19 crystals without moments, the electronic permittivity was typically 2% from the measured one, and at worst 35% too low."}, "notes": ["The indices and the reflectance, at normal incidence, hold well below the gap and above the vibrations, and the polarisability is by Clausius and Mossotti's relation. A single permittivity is a mean over directions, and the single index and the reflectance follow from the mean electronic permittivity. The principal indices are listed lowest first, and the birefringence is their spread.", "Tensors have x along a and y in the plane of a and b, and a Born tensor is that of the atom at its site's listed position, with a row for each direction of the field. An element's sites are numbered in the structure's order.", "The structure's stability wasn't tested in HSE06.", "The remaining notes are on the crystal's structure and ground state.", "The gap in r²SCAN is typically 20 to 30% too narrow, by our tests."], "values": {"electronic_permittivity": 2.94, "refractive_index": 1.71, "principal_refractive_indices": [1.705, 1.712, 1.727], "birefringence": 0.022, "reflectance_below_the_gap": 0.069, "electronic_polarisability_Å3_per_formula_unit": 15.4, "electronic_permittivity_tensor": [[2.91, 0, 0.01], [0, 2.93, 0], [0.01, 0, 2.98]], "born_charges_e": [{"site": "Ca1", "mean": 2.45, "tensor": [[2.37, 0.04, -0.01], [0.02, 2.34, -0.06], [0, -0.11, 2.63]]}, {"site": "Ca2", "mean": 2.43, "tensor": [[2.31, -0.03, 0.13], [-0.03, 2.59, 0.02], [0.11, 0.01, 2.37]]}, {"site": "Ca3", "mean": 2.47, "tensor": [[2.46, 0.06, -0.03], [0.06, 2.35, 0.06], [-0.05, 0.14, 2.61]]}, {"site": "Mg", "mean": 2.17, "tensor": [[2.21, 0.03, -0.02], [0.04, 2.19, -0.02], [0.03, 0.09, 2.12]]}, {"site": "Si1", "mean": 2.93, "tensor": [[2.78, 0.07, -0.01], [0.05, 2.91, 0.04], [-0.01, 0.02, 3.11]]}, {"site": "Si2", "mean": 2.94, "tensor": [[2.9, -0.11, 0.06], [-0.06, 2.9, -0.15], [0.05, -0.14, 3.01]]}, {"site": "O1", "mean": -1.93, "tensor": [[-2.15, 0.09, -0.29], [0.08, -1.72, 0], [-0.3, -0.02, -1.93]]}, {"site": "O2", "mean": -1.92, "tensor": [[-1.57, 0.1, 0.15], [0.12, -1.64, 0.2], [0.12, 0.15, -2.56]]}, {"site": "O3", "mean": -1.95, "tensor": [[-1.83, 0.23, 0.14], [0.25, -2.08, -0.23], [0.13, -0.24, -1.94]]}, {"site": "O4", "mean": -1.89, "tensor": [[-1.79, -0.27, 0.08], [-0.27, -2.23, -0.01], [0.09, -0.01, -1.66]]}, {"site": "O5", "mean": -1.94, "tensor": [[-1.98, -0.24, 0.17], [-0.24, -1.91, 0.23], [0.16, 0.23, -1.93]]}, {"site": "O6", "mean": -1.92, "tensor": [[-1.85, 0.31, -0.04], [0.33, -2.32, 0.01], [-0.04, 0.04, -1.59]]}, {"site": "O7", "mean": -1.91, "tensor": [[-1.58, -0.11, 0.07], [-0.12, -1.65, -0.25], [0.06, -0.2, -2.49]]}, {"site": "O8", "mean": -1.92, "tensor": [[-2.28, -0.07, -0.4], [-0.03, -1.72, 0.02], [-0.35, 0.01, -1.75]]}]}, "measured": ["The measured refractive index is 1.723, for visible light polarised along b (quoted by Fleischer et al., U.S. Geological Survey Bulletin 1627, 1984). In this crystal's measurements, a, b and c should be those of about 9.33, 5.29 and 13.25 Å. They haven't been renamed to suit the calculated cell, which may name its axes otherwise, as may the papers.", "An index that is measured with visible or near-infrared light lies above its long-wavelength limit, and the more so the nearer the light is to the gap.", "Measured: refractive index 1.712 (merwinite, at 589 nm).", "Measured: refractive index 1.711 (merwinite, at 589 nm).", "Measured: refractive index 1.7 (merwinite, at 589 nm).", "Measured: size of the birefringence 0.01 (merwinite, at 589 nm)."], "structure": {"cell": {"a": 9.345, "b": 5.294, "c": 13.258, "beta": 92.33}, "sites": [["Ca", "4e", 0.0738, 0.2286, 0.4204], ["Ca", "4e", 0.2195, 0.6766, 0.2577], ["Ca", "4e", 0.424, 0.2391, 0.0979], ["Mg", "4e", 0.2539, 0.7416, 0.5048], ["Si", "4e", 0.0938, 0.2263, 0.1418], ["Si", "4e", 0.3973, 0.2281, 0.3679], ["O", "4e", 0.0588, 0.7025, 0.4235], ["O", "4e", 0.067, 0.1902, 0.7559], ["O", "4e", 0.1747, 0.0415, 0.5842], ["O", "4e", 0.1866, 0.5286, 0.6278], ["O", "4e", 0.3022, 0.086, 0.938], ["O", "4e", 0.3232, 0.5519, 0.8747], ["O", "4e", 0.402, 0.1373, 0.7592], ["O", "4e", 0.447, 0.7121, 0.0725]], "relaxed_in": "r²SCAN", "starting_structure": "a measured one from the Crystallography Open Database"}, "ground_state": {"method": "r²SCAN", "program": "dft", "energy_above_hull_meV_per_atom": 17, "magnetic_order": "none"}, "run_times": {"this_property": ["HSE06 single point (56 atoms, 4 k-points): 19 s on 16 vCPUs (AMD EPYC).", "HSE06 DFPT permittivity and Born charges with their ground state (56 atoms, 4 k-points, further k-points of its own for the field's response): 2.3 min on 16 vCPUs (AMD EPYC).", "Together these used 41 vCPU-minutes."]}}